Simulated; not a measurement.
{"fragment": "O", "formula": "O", "covered_by": "O*, 12 in the cell, or 7.4 a nm²", "face": "Ir(111)", "about": "Part of a network of reactions for the thermal atomic layer deposition of Ir on itself. The slab was cut from the crystal at rev-vdW-DF2's lattice (a = 3.859 Å), and is 11.1 Å thick, with its lowest 67% of atoms held. In rev-vdW-DF2's tests of this slab with Cl, CO and an adatom, a finer k-mesh than the energies' moved an energy of adsorption by up to 0.02 eV (1.0%), a wider cell (where the site was the same) by 0.05 eV (2.3%), and more held layers by 0.06 eV (2.9%), where the percentages are of those energies' mean size.", "method": "Plane-wave PAW DFT in our DFT code. rev-vdW-DF2 made the structures and vibrations, from starts that learned potentials proposed, and r²SCAN+rVV10, optB88-vdW and RPBE are single points on those structures. optB88-vdW is close kin to rev-vdW-DF2, so their agreement shows little. RPBE has no dispersion, so it binds large fragments too weakly, to the slab and to each other. A star marks what is adsorbed. Energies are electronic, with no zero-point energy unless they say so. PET-MAD ran with D3 dispersion. The slab is Ir150, with its lowest 100 atoms held, in a cell of 1.61 nm² by 25 Å, with a dipole correction. Its k-mesh is 2×2 shifted for structures and 3×3 shifted for energies, which are extrapolated from a Gaussian smearing of 0.2 eV. Each energy had a search for lower electronic states. rev-vdW-DF2's also tested for a magnet, and the other methods have spin only where it found one. In a bond or a structure the slab's atoms are marked (s) and the layer's (l), and z is from the slab's highest atom under the layer alone. Atoms count as bonded within 1.22 times the sum of their covalent radii plus 0.1 Å, and hollows of different stacking aren't told apart. Wavenumbers are with the slab held still, so by the reduced mass the stretch of a bond to one of its atoms is too low, by up to about half where that atom is much the lighter. The layer is held still too, so the stretch of a heavy atom's bond to one of its light atoms can be several times too low. The layer's copies are spectators, and whatever the equation names is added to them. Every structure has that same count, which stay whole on the slab but are arranged anew, and its energy is taken against the layer alone, as its own search arranged it, which needn't be the lowest way. What is added can squeeze the spectators into the rest of a small cell, which can cost more than on a wide face at this coverage. Only a metal atom that is added, bare or in a complex, may bond to spectators, and not if one of its ligands is their like. Any other bond to one counts as another species, and so as another step. Whether such a layer would form, or last at a process's temperature, isn't tested here.", "the_layer_alone_in_rev-vdW-DF2": {"copies_by_their_bonds": {"O to 3 Ir": 12}}, "known_errors": ["Against 9 binding energies of H, O and small molecules on Ru, Rh and Ir, derived from measurements, the mean absolute error was 0.33 eV (29% of the mean size) in rev-vdW-DF2, 0.49 (43%) in r²SCAN+rVV10, 0.33 (29%) in optB88-vdW and 0.29 (25%) in RPBE. In rev-vdW-DF2, all of them were too strong. RPBE's error is mostly that of NH₃ and two alkanes, which it binds too weakly or not at all. In rev-vdW-DF2, 7 differences between them of over 0.2 eV (0.61 on average) were 25% off, and 100% had the right sign. So rev-vdW-DF2 missed our pass mark (0.2 eV and 25%, with differences under 50% off and 85% right in sign). Trends between faces are barely tested. No measured case had a halogen, a precursor or a large ligand, or was on Mo or a compound.", "That check is of clean faces. Among spectators only two values were checked, water's binding among O on Ru and CO's barrier to burning among O on Rh (with 0.44 of a layer, against the measured 0.5), and the mean absolute error was 0.18 eV (20% of the mean size) in rev-vdW-DF2, 0.33 (37%) in r²SCAN+rVV10, 0.18 (21%) in optB88-vdW and 0.27 (30%) in RPBE. These are too few for a pass.", "A lower arrangement may exist. A fragment that is no step's reactant has seldom had such a start.", "Of 161 random states and tops on covered faces, a search twice as long from another seed found one lower by over 0.1 eV for 29 (18%), by 1.12 eV at most, and only a higher one for 25. It found one for 1 of the 2 that had none.", "In 14 random cases with no spin in the narrower cells, VASP's r²SCAN+rVV10 gave the saddles' heights over their two ends within 0.008 eV of this program's on average (1.0% of their mean size), and 0.04 eV at worst."], "search": "The learned potential PET-MAD relaxed 56 starts, and then 32 changes to the lowest. Another learned potential relaxed the lowest again. DFT relaxed 4 of the proposed structures.", "reaction": "H2O(g) → O* + H2(g)", "its_energy_eV": {"covered": {"rev-vdW-DF2": 1.14, "r²SCAN+rVV10": 1.12, "optB88-vdW": 1.12, "RPBE": 1.59, "range": "0.47 eV, 38% of their mean size (0.02 eV without RPBE)", "signs": "agree"}, "clean": {"rev-vdW-DF2": 0.44, "r²SCAN+rVV10": 0.42, "optB88-vdW": 0.4, "RPBE": 0.85}}, "rise_from_the_clean_face_eV": {"rev-vdW-DF2": 0.7, "r²SCAN+rVV10": 0.7, "optB88-vdW": 0.73, "RPBE": 0.74, "range": "0.04 eV, 6% of their mean size (0.03 eV without RPBE)", "signs": "agree"}, "in_rev-vdW-DF2": {"bonded": "O to 3 Ir", "bonded_on_the_clean_face": "O to 3 Ir", "bonds_to_the_slab_Å": {"O1–Ir(s)": [2.02, 2.05, 2.06]}, "bader_charge_e": -0.74, "work_function_eV": {"the_layer_alone": 6.27, "with_it": 6.33}, "wavenumbers_cm-1": "358 412 502", "to_the_nearest_spectators_Å": ["O1–O(l) 2.70", "O1–O(l) 2.74", "O1–O(l) 4.69"], "structure_Å": "O1 0.00 0.00 1.24; Ir(s) -0.10 -1.62 -0.03; Ir(s) -1.48 0.70 0.00; Ir(s) 1.34 0.76 -0.07; O(l) -1.35 2.34 1.23; O(l) 1.31 -2.41 1.21; O(l) -4.05 -2.37 1.25"}, "notes": ["Some of the clean face's values are from a cell of another width."], "run_times": ["a search for a fragment's layers with the learned potential PET-MAD (179 atoms): 2,130 s on 16 vCPUs (AMD EPYC).", "anneals by molecular dynamics, and relaxations with a learned potential, and not DFT (162 atoms): 146 s on one shared H100.", "relaxations with a learned potential, and not DFT, 2 runs (162 to 163 atoms): 1 s each on one shared H100.", "rev-vdW-DF2 relaxation of a slab in our DFT code, 8 runs (162 to 163 atoms): 179 to 304 s each on 16 vCPUs (AMD EPYC, Intel Xeon).", "a run of our DFT code that needed more memory, 3 runs (162 to 163 atoms): 199 to 423 s each on 16 vCPUs (AMD EPYC).", "rev-vdW-DF2 single point on a slab in our DFT code, with a search for lower electronic states, 3 runs (162 to 163 atoms): 602 to 1,272 s each on 32 vCPUs (AMD EPYC, Intel Xeon).", "a search for a fragment's poses with the learned potential PET-MAD (151 atoms): 61 s on 16 vCPUs (AMD EPYC).", "a search for a fragment's poses among spectators with the learned potential PET-MAD (163 atoms): 245 s on 16 vCPUs (AMD EPYC).", "r²SCAN+rVV10 single point on a slab in our DFT code, with a search for lower electronic states, 2 runs (162 to 163 atoms): 759 to 1,243 s each on 16 vCPUs (AMD EPYC, Intel Xeon).", "optB88-vdW single point on a slab in our DFT code, with a search for lower electronic states, 2 runs (162 to 163 atoms): 200 to 384 s each on 16 vCPUs (AMD EPYC, Intel Xeon).", "RPBE single point on a slab in our DFT code, with a search for lower electronic states, 2 runs (162 to 163 atoms): 213 to 289 s each on 16 vCPUs (AMD EPYC).", "rev-vdW-DF2 single point on a slab in our DFT code, with a search for lower electronic states (162 atoms): 176 s on 16 vCPUs (Intel Xeon).", "rev-vdW-DF2 force constants of an adsorbate by finite differences in our DFT code (163 atoms): 538 s on 16 vCPUs (Intel Xeon)."]}